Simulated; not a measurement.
{"step": "SiCl2OC(CH3)(CHC(CH3)(O))* → SiClOC(CH3)(CHC(CH3)(O))* + Cl*", "face": "NiSi(111)", "about": "Part of a network of reactions for the thermal atomic layer deposition of NiSi on itself. The slab was cut from the crystal at rev-vdW-DF2's lattice (a = 5.156, b = 3.364, c = 5.600 Å), and is 8.2 Å thick, with its lowest 57% of atoms held and Ni and Si outermost. In rev-vdW-DF2 it had the lowest surface energy, by only 1 to 3%, of 39 endings of 9 low-index faces that aren't polar, each in its smallest cell, at chemical potentials midway between those of the film's equilibria with its two neighbouring solids. In rev-vdW-DF2's tests of this slab with Cl, CO and an adatom, a finer k-mesh than the energies' moved an energy of adsorption by up to 0.01 eV (0.8%), a wider cell (where the site was the same) by 0.009 eV (0.7%), and more held layers by 0.03 eV (2.3%), where the percentages are of those energies' mean size.", "method": "Plane-wave PAW DFT in our DFT code. rev-vdW-DF2 made the structures and vibrations, from starts that learned potentials proposed, and r²SCAN+rVV10, optB88-vdW and RPBE are single points on those structures. optB88-vdW is close kin to rev-vdW-DF2, so their agreement shows little, and RPBE has no dispersion, so it binds large fragments too weakly. A star marks what is adsorbed. Each fragment is alone in its cell on a clean face, where a film that grows is crowded and rough. Energies are electronic, with no zero-point energy unless they say so. The slab is Ni56Si64, with its lowest 68 atoms held, in a cell of 1.54 nm² by 25 Å, with a dipole correction. Its k-mesh is 2×2 shifted for structures and 3×3 shifted for energies, which are extrapolated from a Gaussian smearing of 0.2 eV. Each energy had a search for lower electronic states. rev-vdW-DF2's also tested for a magnet, and the other methods have spin only where it found one. Wavenumbers are with the slab held still, so by the reduced mass the stretch of a bond to one of its atoms is too low, by up to about half where that atom is much the lighter. Reactants and products are each at their lowest found, and apart, from runs that aren't among those timed here. Atoms count as bonded within 1.22 times the sum of their covalent radii plus 0.1 Å, and hollows of different stacking aren't told apart.", "search": "The learned potential PET-MAD began 18 scans and 40 guesses with the bonds half made, and refined the lowest, which it also tried at 24 other places. Another learned potential climbed from 32 copies of the lowest tops. DFT tried 1 of the lowest paths, and a lower one may exist. Moves between sites and conformers are taken to be faster than the step. One calculator jumped between all these structures, which is the likely cause of any warning on its trajectory's energy.", "known_errors": ["Against 15 barriers of small molecules on Ru, Rh, Ir and NiAl, derived from measurements (three are those of functionals that match molecular beams, one of them RPBE), the mean absolute error was 0.41 eV (46% of the mean size) in rev-vdW-DF2, 0.50 (55%) in r²SCAN+rVV10, 0.35 (39%) in optB88-vdW and 0.16 (18%) in RPBE. On average rev-vdW-DF2 put the 7 from the gas 0.56 eV (77%) too low, the 5 splittings on the surface 0.29 eV (31%) too low and the 3 recombinations 0.28 eV (22%) too high. In rev-vdW-DF2, 29 differences between them of over 0.2 eV (0.87 on average) were 58% off, and 86% had the right sign. So rev-vdW-DF2 missed our pass mark (0.2 eV and 25%, with differences under 50% off and 85% right in sign). RPBE met it. Trends between faces are barely tested. No measured case had a halogen, a precursor or a large ligand, or was on Mo or a silicide.", "A random 162 steps were searched again on PET-MAD alone, about three times as hard and from another seed. In rev-vdW-DF2 its top was over 0.1 eV lower (about 14% of a typical barrier) in 24, and that much higher in 11. Only 10 of the lower ones were converged saddles that lead to the products, and those were at most 0.5 eV lower.", "As a test of the program alone, VASP made r²SCAN+rVV10 single points on the same structures for 1099 steps of smaller fragments without spin. Its barriers differed from our DFT code's by a mean 0.004 eV (0.6% of their mean size), and by at most 0.03."], "outcome": "The top is a saddle that was converged on DFT's forces, with a negative curvature along its mode. DFT relaxations from its two sides gave the structures before and after it. Those could stop at 0.05 eV/Å, so either may be a shelf and no true minimum.", "top_above_the_reactants_eV": {"rev-vdW-DF2": 0.66, "r²SCAN+rVV10": 0.77, "optB88-vdW": 0.68, "RPBE": 0.69, "range": "0.11 eV, 16% of their mean size (0.11 eV without RPBE)"}, "reaction_energy_eV": {"rev-vdW-DF2": -0.17, "r²SCAN+rVV10": -0.22, "optB88-vdW": -0.19, "RPBE": -0.44, "range": "0.27 eV, 106% of their mean size (0.05 eV without RPBE)", "signs": "agree"}, "rates": {"about": "By transition-state theory, at kT/h over the highest in free energy of the top and the two sides, with no tunnelling, diffusion or count of equivalent paths. Where two fragments meet, a constant is per site, and is to be multiplied by both coverages. The adsorbate's atoms vibrate harmonically on a rigid slab, with imaginary modes and those under 50 cm⁻¹ raised to that, which understates the entropy of what is loosely bound.", "°C": [200, 300, 400], "forward": {"rev-vdW-DF2_zero_point_change_to_the_top_eV": -0.03, "rev-vdW-DF2_prefactor_over_the_top_at_300_°C_per_s": "4.1e+12", "log10_rate_constant_per_s": {"rev-vdW-DF2": [5.9, 7.1, 7.9], "r²SCAN+rVV10": [4.7, 6.1, 7.1], "optB88-vdW": [5.7, 6.9, 7.8], "RPBE": [5.5, 6.8, 7.7], "range": [1.2, 1.0, 0.8], "range_without_RPBE": [1.2, 1.0, 0.8]}}, "backward": {"rev-vdW-DF2_zero_point_change_to_the_top_eV": -0.01, "rev-vdW-DF2_prefactor_over_the_top_at_300_°C_per_s": "2.5e+12", "log10_rate_constant_per_s": {"rev-vdW-DF2": [3.7, 5.2, 6.3], "r²SCAN+rVV10": [1.9, 3.8, 5.1], "optB88-vdW": [3.2, 4.8, 6.0], "RPBE": [0.5, 2.6, 4.0], "range": [3.2, 2.6, 2.3], "range_without_RPBE": [1.8, 1.4, 1.2]}}}, "in_rev-vdW-DF2": {"apart": {"SiCl2OC(CH3)(CHC(CH3)(O))*": "C to 1 Si (×3); O to 1 Ni and 1 Si; Si to 1 Ni", "SiClOC(CH3)(CHC(CH3)(O))*": "C to 1 Si (×3); O to 1 Si; Si to 2 Si", "Cl*": "Cl to 1 Si"}, "along_the_path": {"before": {"eV_against_the_top_on_the_structures_mesh": -0.66, "parting_Si15–Cl16_Å": 2.12, "bonded": "C to 1 Si (×3); O to 1 Ni and 1 Si; Si to 1 Ni"}, "top": {"eV_against_the_top_on_the_structures_mesh": 0.0, "parting_Si15–Cl16_Å": 2.6, "bonded": "C to 1 Si (×3); O to 1 Ni and 1 Si; Si to 1 Ni; Cl to 1 Si"}, "after": {"eV_against_the_top_on_the_structures_mesh": -0.7, "parting_Si15–Cl16_Å": 4.17, "bonded": "C to 1 Si (×3); O to 1 Ni and 1 Si; Si to 1 Ni; Cl to 1 Si"}}, "at_the_top": {"bonds_to_the_slab_Å": {"C5–Si(s)": [1.95], "O6–Si(s)": [1.77], "O6–Ni(s)": [2.07], "C7–Si(s)": [1.98], "C9–Si(s)": [1.97], "Si15–Ni(s)": [2.17], "Cl16–Si(s)": [2.57]}, "own_bonds_Å": {"C1–C5": 1.52, "C5–O6": 1.51, "C5–C7": 1.54, "C7–C9": 1.58, "C9–C10": 1.52, "C9–O14": 1.47, "O14–Si15": 1.67, "Si15–Cl16": 2.6, "Si15–Cl17": 2.07}, "bader_charge_e": -2.74, "bader_charges_e": {"C1": 0.02, "C5": -0.23, "O6": -1.25, "C7": -0.56, "C9": -0.14, "C10": 0.03, "O14": -1.29, "Si15": 1.9, "Cl16": -0.61, "Cl17": -0.72}, "work_function_eV": {"clean": 4.92, "with_it": 4.86}, "d_band_centre_of_the_bonded_atoms_when_clean_eV": -1.95, "largest_move_of_a_slab_atom_Å": 0.85, "wavenumbers_cm-1": "169i 58 82 112 135 149 169 186 198 206 228 247 250 259 277 297 336 390 423 478 493 541 555 600 640 713 747 828 849 903 981 1005 1037 1048 1086 1102 1124 1240 1353 1354 1418 1420 1431 1434 2897 2922 2929 2980 2998 3014 3074", "structure_Å": "C1 0.00 0.00 2.43; H2 -0.86 -0.64 2.18; H3 0.73 -0.59 2.99; H4 -0.35 0.82 3.07; C5 0.60 0.61 1.17; O6 -0.50 1.52 0.68; C7 1.87 1.44 1.42; H8 1.66 2.18 2.22; C9 3.22 0.70 1.77; C10 4.10 1.61 2.61; H11 3.61 1.80 3.58; H12 4.25 2.58 2.11; H13 5.08 1.16 2.79; O14 3.05 -0.53 2.56; Si15 2.94 -2.02 1.82; Cl16 4.74 -3.89 2.06; Cl17 1.77 -3.07 3.16; Si(s) 0.96 -0.60 -0.33; Si(s) -1.75 0.91 -0.41; Ni(s) -0.48 3.22 -0.49; Si(s) 2.13 2.43 -0.28; Si(s) 4.05 0.28 0.04; Ni(s) 2.88 -1.80 -0.34; Si(s) 5.28 -5.43 0.08"}}, "notes": ["Whatever has over nine atoms other than H is in a wider cell than the rest. Each energy is taken against its own cell's clean slab."], "doubts": ["Some of these results are doubtful; see the notes after them."], "notes_on_the_results": {"doubts": ["SiCl2OC(CH3)(CHC(CH3)(O))* moves an atom of the slab by 0.77 Å, so it doesn't simply lie on the face as that was cut.", "The top moves an atom of the slab by 0.85 Å, so it doesn't simply lie on the face as that was cut."]}, "run_times": ["a search for a fragment's poses with the learned potential PET-MAD (137 atoms): 1,173 s on 16 vCPUs (AMD EPYC).", "a search for a step's saddles with the learned potential PET-MAD (137 atoms): 1,957 s on 16 vCPUs (AMD EPYC).", "rev-vdW-DF2 search for a saddle and its ends in our DFT code, with the learned potential PET-MAD choosing the steps (137 atoms): 496 s on 16 vCPUs (AMD EPYC).", "rev-vdW-DF2 relaxation of a slab in our DFT code (120 atoms): 55 s on 16 vCPUs (AMD EPYC).", "rev-vdW-DF2 single point on a slab in our DFT code, with a search for lower electronic states, 3 runs (120 to 137 atoms): 33 to 1,521 s each on 16 vCPUs (AMD EPYC, Intel Xeon).", "r²SCAN+rVV10 single point on a slab in our DFT code, with a search for lower electronic states, 2 runs (120 to 137 atoms): 217 to 370 s each on 16 vCPUs (AMD EPYC).", "optB88-vdW single point on a slab in our DFT code, with a search for lower electronic states, 2 runs (120 to 137 atoms): 115 to 125 s each on 16 vCPUs (AMD EPYC).", "RPBE single point on a slab in our DFT code, with a search for lower electronic states, 2 runs (120 to 137 atoms): 73 to 115 s each on 16 vCPUs (AMD EPYC, Intel Xeon).", "searches for saddles and their ends with a learned potential, and not DFT (137 atoms): 25 s on one shared H100.", "rev-vdW-DF2 force constants of an adsorbate by finite differences in our DFT code, 3 runs (137 atoms): 830 to 888 s each on 16 vCPUs (AMD EPYC)."]}